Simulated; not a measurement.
{"formula": "C17H12BrF5N2", "space_group": "P1", "property": "relaxed structure and formation energy", "method": {"name": "r²SCAN+rVV10", "program": "dft", "known_error": "On molecular and organic crystals with hydrogen in our tests, none with a Hubbard U, it put 14 formation energies 0.1 eV per atom below their measured enthalpies, and made volumes 5% too small, on average. Its competing phases and elements may have used any of our builds. Put on one zero, their energies agreed within 0.13 meV per atom in nine of ten, but about one magnetic run in fifty ended in another state."}, "notes": ["The hull is built from a list of measured and predicted phases of these elements, in the same method. Most of those were relaxed by a learned potential and then loosely by DFT, which in a few left the potential's cell as it was.", "The formation energy leaves out zero-point energy, which matters with so much hydrogen.", "The cohesive energy is relative to free atoms, and not to free molecules.", "An organic compound can lie far above the hull and still keep, since its bonds change only over high barriers.", "The groups are judged by their atoms' distances, and leave out bonds to metals.", "A label such as C1 counts that element's sites, in the structure's order.", "The formation energy is relative to graphite, H₂ molecules, N₂ molecules, solid Br₂ and F₂ molecules.", "Our list of phases has no other structure of this formula, so none was compared.", "In a crystal of molecules, the gap in r²SCAN+rVV10 was typically 35 to 45% narrower than by G₀W₀ in our tests."], "structure": {"cell": {"a": 6.122, "b": 7.125, "c": 8.801, "alpha": 87.07, "beta": 88.05, "gamma": 86.7}, "sites": [["C", "1a", 0, 0, 0], ["C", "1a", 0.0129, 0.4997, 0.8679], ["C", "1a", 0.0558, 0.9691, 0.8493], ["C", "1a", 0.4436, 0.8044, 0.4485], ["C", "1a", 0.4574, 0.9714, 0.3684], ["C", "1a", 0.5894, 0.5803, 0.7723], ["C", "1a", 0.6349, 0.5914, 0.925], ["C", "1a", 0.6463, 0.1205, 0.9306], ["C", "1a", 0.7008, 0.5197, 0.501], ["C", "1a", 0.6979, 0.0913, 0.7789], ["C", "1a", 0.7545, 0.533, 0.6658], ["C", "1a", 0.7474, 0.1277, 0.2058], ["C", "1a", 0.7728, 0.8077, 0.3388], ["C", "1a", 0.7965, 0.0788, 0.0441], ["C", "1a", 0.8473, 0.55, 0.9727], ["C", "1a", 0.9043, 0.0161, 0.7385], ["C", "1a", 0.9677, 0.493, 0.7143], ["H", "1a", 0.0952, 0.4522, 0.6312], ["H", "1a", 0.1762, 0.4638, 0.908], ["H", "1a", 0.3101, 0.7465, 0.5142], ["H", "1a", 0.3434, 0.0922, 0.3529], ["H", "1a", 0.4227, 0.606, 0.736], ["H", "1a", 0.5042, 0.6256, 1.0073], ["H", "1a", 0.5602, 0.4348, 0.4877], ["H", "1a", 0.6204, 0.2416, 0.2101], ["H", "1a", 0.8417, 0.4615, 0.4361], ["H", "1a", 0.8869, 0.5518, 0.0918], ["H", "1a", 0.8951, 0.1738, 0.2558], ["H", "1a", 0.9385, 0.7633, 0.3046], ["N", "1a", 0.641, 0.7053, 0.4288], ["N", "1a", 0.6635, 0.9704, 0.3009], ["Br", "1a", 0.2193, 0.4359, 0.2858], ["F", "1a", 0.1476, 0.9502, 0.1052], ["F", "1a", 0.2526, 0.894, 0.8104], ["F", "1a", 0.4477, 0.1951, 0.9662], ["F", "1a", 0.5538, 0.1387, 0.6717], ["F", "1a", 0.9577, 0.9907, 0.5925]], "relaxed_in": "r²SCAN+rVV10", "before_relaxation": {"source": "a measured one from the Crystallography Open Database", "space_group": "P1", "cell": {"a": 6.434, "b": 7.305, "c": 8.826, "alpha": 85.98, "beta": 88.53, "gamma": 83.19}, "sites": [["C", "1a", 0, 0, 0], ["C", "1a", 0.0015, 0.498, 0.8622], ["C", "1a", 0.0492, 0.9712, 0.8498], ["C", "1a", 0.4581, 0.8164, 0.4321], ["C", "1a", 0.476, 0.9774, 0.3553], ["C", "1a", 0.598, 0.578, 0.7685], ["C", "1a", 0.6423, 0.5857, 0.9193], ["C", "1a", 0.657, 0.1164, 0.9345], ["C", "1a", 0.6989, 0.5222, 0.4979], ["C", "1a", 0.7013, 0.0873, 0.7854], ["C", "1a", 0.7508, 0.5328, 0.6635], ["C", "1a", 0.7632, 0.1211, 0.2081], ["C", "1a", 0.7727, 0.8044, 0.3415], ["C", "1a", 0.8086, 0.0746, 0.046], ["C", "1a", 0.8451, 0.544, 0.9653], ["C", "1a", 0.8988, 0.016, 0.7444], ["C", "1a", 0.9553, 0.4927, 0.7115], ["H", "1a", 0.0619, 0.4621, 0.6414], ["H", "1a", 0.139, 0.4702, 0.894], ["H", "1a", 0.3386, 0.7825, 0.4827], ["H", "1a", 0.372, 0.0768, 0.3421], ["H", "1a", 0.46, 0.6043, 0.7374], ["H", "1a", 0.5361, 0.6187, 0.9891], ["H", "1a", 0.5809, 0.4521, 0.4911], ["H", "1a", 0.6639, 0.2319, 0.2093], ["H", "1a", 0.8177, 0.4584, 0.4457], ["H", "1a", 0.8766, 0.5471, 0.0673], ["H", "1a", 0.8914, 0.1467, 0.2537], ["H", "1a", 0.9105, 0.7622, 0.3164], ["N", "1a", 0.6467, 0.7103, 0.423], ["N", "1a", 0.6765, 0.9684, 0.2996], ["Br", "1a", 0.2141, 0.4426, 0.2957], ["F", "1a", 0.1503, 0.9527, 0.1027], ["F", "1a", 0.2405, 0.8964, 0.8096], ["F", "1a", 0.4668, 0.1884, 0.9734], ["F", "1a", 0.5581, 0.1323, 0.6803], ["F", "1a", 0.9456, 0.99, 0.5979]]}}, "values": {"formation_energy_eV_per_atom": -0.293, "energy_above_hull_meV_per_atom": 337, "cohesive_energy_eV_per_atom": 5.01, "band_gap_eV": 3.69, "gap_is_direct": false, "least_direct_gap_eV": 3.75, "density_g_per_cm3": 1.82, "volume_Å3_per_atom": 10.34, "magnetic_order": "none", "covalent_groups_of_non_metals_per_formula_unit": {"C17H12F5N2": 1}, "dimensions_of_bonding": 0, "is_polar": true, "nearest_neighbours_Å": {"C–H": 1.07, "C–F": 1.33, "C–N": 1.33, "C–C": 1.36, "H–Br": 2.57}, "neighbours": {"C1, C3, C8, C10 and C16": "1 F at 1.33 to 1.34 Å and 2 C at 1.38 to 1.39 Å", "C2, C6, C7, C15 and C17": "1 H at 1.08 to 1.09 Å and 2 C at 1.39 to 1.40 Å (C–C–C 119 to 121°)", "C4 and C5": "1 H at 1.07 to 1.08 Å, 1 C at 1.36 Å and 1 N at 1.37 to 1.38 Å (C–C–N 107°)", "C9 and C12": "2 H at 1.09 Å (109 to 110° apart), 1 N at 1.47 Å and 1 C at 1.50 to 1.51 Å (N–C–C 112 to 113°)", "C11 and C14": "3 C at 1.39 to 1.51 Å", "C13": "1 H at 1.08 Å and 2 N at 1.33 and 1.34 Å (N–C–N 108°)", "H1, H2, H3, H4, H5, H6, H7, H8, H9, H10, H11 and H12": "1 C at 1.07 to 1.09 Å", "N1 and N2": "3 C at 1.33 to 1.47 Å", "Br": "2 H at 2.57 and 2.63 Å (101° apart)", "F1, F2, F3, F4 and F5": "1 C at 1.33 to 1.34 Å"}, "lowest_mixture_of_other_formulas": [{"formula": "C", "share_of_atoms": 0.46}, {"formula": "NH4(HF)3F", "space_group": "R3c", "share_of_atoms": 0.324, "formation_energy_eV_per_atom": -1.365, "structure_is_from": "the Materials Project"}, {"formula": "NH4Br", "space_group": "P-43m", "share_of_atoms": 0.162, "formation_energy_eV_per_atom": -0.6, "structure_is_from": "the Materials Project"}, {"formula": "HF", "space_group": "Cmc2_1", "share_of_atoms": 0.054, "formation_energy_eV_per_atom": -1.678, "structure_is_from": "our own calculations"}], "energy_above_that_mixture_meV_per_atom": 337}, "measured": ["Measured at an unlisted temperature: a = 6.434 Å, b = 7.305 Å, c = 8.826 Å, α = 85.98°, β = 88.53° and γ = 83.19° (Serrano-Becerra et al., CrystEngComm, 2009; COD 7200489). The relaxed volume is 6.9% smaller. In the measured cell, the relaxed fractional coordinates put every atom but H within 0.19 Å of its measured place, and every H within 0.42 Å. A measured place of H is often rough, above all where it was found with X-rays, which hardly see H and put it too near the atom that it is bonded to.", "Measured: volume 11.10 Å³/atom (293 K, diffraction)."], "notes_on_the_results": {"notes": ["DFT reaches this structure both by itself and after a learned potential has taken the relaxation's first steps. No distortion of lower symmetry was looked for, except any that an order of spins or orbitals brings, so the crystal may be unstable against one.", "Its volume ends 7% smaller than in the measured structure from which it began. The calculation leaves out thermal and zero-point expansion.", "The strongest bonds, judged by their lengths, form separate C₁₇H₁₂N₂F₅ groups and single Br atoms, and the shortest contact between those is H–H at 2.34 Å. That joins two of one kind of part, and not parts of different kinds. Between atoms other than H it is F–F at 2.81 Å.", "No moments survive from a start with parallel spins.", "The band gap is indirect, from the zone-boundary point k = (0.5, 0.5, 0) to a point near k = (0.01, 0.2, 0.14). The least direct gap lies at a point near k = (0.02, 0.18, 0.21). Here k is in the reciprocal axes of the conventional cell."]}, "run_times": {"relaxation_and_ground_state": ["The learned potential PET-MAD, first guess at the structure, which DFT may not use (37 atoms): 49 s on 4 vCPUs (AMD EPYC).", "r²SCAN+rVV10 single point, 2 runs (37 atoms, 24 k-points, spin-polarised): 21 to 22 s each on 16 vCPUs (Intel Xeon).", "r²SCAN+rVV10 relaxation, 5 runs (37 atoms): from 12 s (24 k-points, 2 steps) to 54 s (24 k-points, 12 steps) on 16 vCPUs (Intel Xeon), summing to 2.6 min.", "r²SCAN+rVV10 single point with band energies, 3 runs (37 atoms, 24 k-points): from 15 s (bands at 30 k-points) to 46 s (bands at 114 k-points) on 16 vCPUs (Intel Xeon), summing to 88 s.", "Together these used 80 vCPU-minutes."]}}